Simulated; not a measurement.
{"step": "Ni(tmeda)Cl2* → Ni(CH3N(CH3)CH2CHN(CH3)CH3)Cl2* + H*", "abbreviations": {"tmeda": "tetramethylethylenediamine, C6H16N2"}, "face": "Ni(111)", "about": "Part of a network of reactions for the thermal atomic layer deposition of Ni on itself. The slab was cut from the crystal at rev-vdW-DF2's lattice (a = 3.497 Å), and is 6.1 Å thick, with its lowest 50% of atoms held. It's a magnet in rev-vdW-DF2, with up to 0.7 μB on an atom, and the learned potentials that proposed its structures take no spin. In rev-vdW-DF2's tests of this slab with Cl, CO and an adatom, a finer k-mesh than the energies' moved an energy of adsorption by up to 0.01 eV (0.8%), a wider cell (where the site was the same) by 0.007 eV (0.4%), and more held layers by 0.01 eV (0.6%), where the percentages are of those energies' mean size. r²SCAN+rVV10 makes the clean slab a stronger magnet than rev-vdW-DF2 does (0.81 μB an atom against 0.65), and can stand apart on it: counted from CH₄ and H₂, it puts a C atom 0.48 eV higher, against at most 0.13 on the pure metals without spin.", "method": "Plane-wave PAW DFT in our DFT code. rev-vdW-DF2 made the structures and vibrations, from starts that learned potentials proposed, and r²SCAN+rVV10, optB88-vdW and RPBE are single points on those structures. optB88-vdW is close kin to rev-vdW-DF2, so their agreement shows little, and RPBE has no dispersion, so it binds large fragments too weakly. A star marks what is adsorbed. Each fragment is alone in its cell on a clean face, where a film that grows is crowded and rough. Energies are electronic, with no zero-point energy unless they say so. The slab is Ni100, with its lowest 50 atoms held, in a cell of 1.32 nm² by 25 Å, with a dipole correction. Its k-mesh is 2×2 shifted for structures and 2×2 shifted for energies, which are extrapolated from a Gaussian smearing of 0.2 eV. Each energy had a search for lower electronic states. rev-vdW-DF2's also tested for a magnet, and the other methods have spin only where it found one. Wavenumbers are with the slab held still, so by the reduced mass the stretch of a bond to one of its atoms is too low, by up to about half where that atom is much the lighter. Reactants and products are each at their lowest found, and apart, from runs that aren't among those timed here. For a metal complex that any cycle doses, a whole silane, H2, O2, O3 and N2O, that is only among the forms in which it lands from the gas. Free molecules and solids were relaxed in rev-vdW-DF2 too, in cells and meshes of their own, and each method has one cutoff for them and the slab. Atoms count as bonded within 1.22 times the sum of their covalent radii plus 0.1 Å, and hollows of different stacking aren't told apart.", "search": "The learned potential PET-MAD began 18 scans and 40 guesses with the bonds half made, and refined the lowest, which it also tried at 24 other places. Another learned potential climbed from 32 copies of the lowest tops. A second search began from a low pose of Ni(tmeda)Cl2* that DFT had relaxed, and DFT also tried pulling that apart. DFT tried 4 of the lowest paths, and a lower one may exist. Moves between sites and conformers are taken to be faster than the step. One calculator jumped between all these structures, which is the likely cause of any warning on its trajectory's energy.", "known_errors": ["Against 15 barriers of small molecules on Ru, Rh, Ir and NiAl, derived from measurements (three are those of functionals that match molecular beams, one of them RPBE), the mean absolute error was 0.41 eV (46% of the mean size) in rev-vdW-DF2, 0.50 (55%) in r²SCAN+rVV10, 0.35 (39%) in optB88-vdW and 0.16 (18%) in RPBE. On average rev-vdW-DF2 put the 7 from the gas 0.56 eV (77%) too low, the 5 splittings on the surface 0.29 eV (31%) too low and the 3 recombinations 0.28 eV (22%) too high. In rev-vdW-DF2, 29 differences between them of over 0.2 eV (0.87 on average) were 58% off, and 86% had the right sign. So rev-vdW-DF2 missed our pass mark (0.2 eV and 25%, with differences under 50% off and 85% right in sign). RPBE met it. Trends between faces are barely tested. No measured case had a halogen, a precursor or a large ligand, or was on Mo or a silicide.", "In all 26 whole reactions that were checked against tabulated enthalpies (of metal halides, carbonyls and RuO₄), all four methods put the way from the gaseous precursor to the film too far uphill, by a mean 1.6 to 1.9 eV a molecule (47% to 57% of the mean size). Their spread doesn't show this error, and how it's shared among the steps is unknown.", "A random 162 steps were searched again on PET-MAD alone, about three times as hard and from another seed. In rev-vdW-DF2 its top was over 0.1 eV lower (about 14% of a typical barrier) in 24, and that much higher in 11. Only 10 of the lower ones were converged saddles that lead to the products, and those were at most 0.5 eV lower.", "As a test of the program alone, VASP made r²SCAN+rVV10 single points on the same structures for 1099 steps of smaller fragments without spin. Its barriers differed from our DFT code's by a mean 0.004 eV (0.6% of their mean size), and by at most 0.03."], "outcome": "On the lowest proposed path DFT couldn't converge this step's saddle, so the barrier is only an estimate, which may be too high or too low. The top is no stationary point: DFT relaxed it with its reacting coordinates held where PET-MAD's path was highest, and with springs on any other bond within the adsorbate that was about to part. Its distances from the slab were held too, as a first relaxation slid away from that point or was otherwise unsound. ", "reaction_energy_eV": {"rev-vdW-DF2": -0.78, "optB88-vdW": -0.66, "RPBE": -0.02, "signs": "too near zero to tell"}, "in_rev-vdW-DF2": {"apart": {"Ni(tmeda)Cl2*": "Ni to 1 Ni; Cl to 1 Ni; Cl to 2 Ni", "Ni(CH3N(CH3)CH2CHN(CH3)CH3)Cl2*": "Ni to 3 Ni; N to 1 Ni; C to 1 Ni; Cl to 2 Ni; Cl to 1 Ni", "H*": "H to 3 Ni"}, "at_the_top": {"bonds_to_the_slab_Å": {"Ni1–Ni(s)": [2.65], "C14–Ni(s)": [2.18], "H16–Ni(s)": [1.59], "Cl26–Ni(s)": [2.29, 2.3], "Cl27–Ni(s)": [2.23]}, "own_bonds_Å": {"Ni1–N6": 2.06, "C2–N6": 1.48, "N6–C7": 1.49, "C11–C14": 1.52, "Ni1–N17": 2.28, "C14–N17": 1.48, "N17–C18": 1.49, "N17–C22": 1.46, "Ni1–Cl26": 2.37, "Ni1–Cl27": 2.26}, "bader_charge_e": -0.41, "bader_charges_e": {"Ni1": 0.65, "C2": 0.27, "N6": -0.92, "C7": 0.29, "C11": 0.27, "C14": 0.14, "N17": -0.94, "C18": 0.29, "C22": 0.3, "Cl26": -0.51, "Cl27": -0.52}, "work_function_eV": {"clean": 5.34, "with_it": 3.65}, "d_band_centre_of_the_bonded_atoms_when_clean_eV": -1.46, "moment_of_the_cell_μB": {"clean": 64.57, "with_it": 64.5}, "largest_move_of_a_slab_atom_Å": 0.23, "wavenumbers_cm-1": "869i 38 56 64 78 93 129 132 136 152 164 174 179 193 203 208 216 233 255 273 276 287 334 353 396 429 461 485 494 513 590 682 756 802 901 919 950 991 996 1004 1021 1061 1065 1108 1127 1141 1156 1201 1207 1239 1253 1326 1332 1371 1383 1387 1400 1409 1420 1426 1427 1443 1445 1452 1470 1476 2772 2796 2836 2892 2897 2902 2906 2922 2933 2998 3002 3017 3037 3067 3082"}}, "notes": ["Ni(tmeda)Cl2* is taken as it lands from the gas, with no full bond from its Ni to the slab. A form with one may be much lower, and may be the one in which it lands on another face.", "Whatever has over nine atoms other than H is in a wider cell than the rest. Each energy is taken against its own cell's clean slab."], "doubts": ["Some of these results are doubtful; see the notes after them."], "notes_on_the_results": {"doubts": ["Each method takes the free molecule at its own lowest spin, with 0 unpaired electrons in rev-vdW-DF2, but 2 in r²SCAN+rVV10 and 2 in RPBE. On the surface they all began from rev-vdW-DF2's spin, so one that favours another may bind it too weakly, by up to several tenths of an eV.", "On PET-MAD the molecule broke as it landed in 52 of 112 tries, so it probably also has a faster way to split than this one."]}, "run_times": ["a search for a fragment's poses with the learned potential PET-MAD (127 atoms): 1,421 s on 16 vCPUs (Intel Xeon).", "a search for a step's saddles with the learned potential PET-MAD, 2 runs (127 atoms): 1,715 to 4,044 s each on 16 vCPUs (Intel Xeon).", "rev-vdW-DF2 search for a saddle and its ends in our DFT code, with the learned potential PET-MAD choosing the steps, 4 runs (127 atoms): 3,392 to 28,496 s each on 16 vCPUs (AMD EPYC, Intel Xeon).", "rev-vdW-DF2 relaxation of a slab in our DFT code (100 atoms): 535 s on 16 vCPUs (Intel Xeon).", "rev-vdW-DF2 single point on a slab in our DFT code, with a search for lower electronic states, 3 runs (100 to 127 atoms): 267 to 577 s each on 16 vCPUs (AMD EPYC, Intel Xeon).", "r²SCAN+rVV10 single point on a slab in our DFT code, with a search for lower electronic states, 2 runs (100 to 127 atoms): 732 to 895 s each on 16 vCPUs (AMD EPYC, Intel Xeon).", "optB88-vdW single point on a slab in our DFT code, with a search for lower electronic states, 2 runs (100 to 127 atoms): 301 to 526 s each on 16 vCPUs (AMD EPYC, Intel Xeon).", "RPBE single point on a slab in our DFT code, with a search for lower electronic states, 2 runs (100 to 127 atoms): 355 to 389 s each on 16 vCPUs (AMD EPYC, Intel Xeon).", "searches for saddles and their ends with a learned potential, and not DFT (127 atoms): 30 s on one shared H100.", "rev-vdW-DF2 relaxation of a held top in our DFT code, with the learned potential PET-MAD choosing the steps, 2 runs (127 atoms): 425 to 825 s each on 16 vCPUs (AMD EPYC, Intel Xeon).", "rev-vdW-DF2 force constants of an adsorbate by finite differences in our DFT code, 5 runs (127 atoms): 1,952 to 4,418 s each on 16 vCPUs (AMD EPYC, Intel Xeon)."]}